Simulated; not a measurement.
{"reaction": "Zr(OEt)4 → Zr(OEt)3 + OEt", "what": "Loss of OEt from tetraethoxozirconium as a radical, in the gas", "ligands": {"OEt": "ethoxo"}, "about": "Each species is calculated as one uncharged molecule in vacuum, in its lowest form found, whatever its form in a real solid, liquid or vapour. Molecules are chosen to fill series, and some have never been made.", "series": ["Loss of OEt from M(OEt)4 as a radical, in the gas", "Loss of X from ZrX4 as a radical, in the gas", "Loss of OEt from Zr(OEt)3Z as a radical, in the gas", "Loss of OEt from Zr(OEt)Z3 as a radical, in the gas", "Loss of OEt from Zr(OEt)ₙCp₄₋ₙ as a radical, in the gas"], "method": {"program": "The DFT code, in Gaussian basis sets, with all electrons and scalar relativity (X2C).", "structures": "Shapes, conformers and spins were searched with the learned potential OrbMol-v2. The lowest few of each spin were then relaxed in PBE0-D3(BJ), which also gave the harmonic vibrations. That used x2c-TZVPPall on C and H, and the energies' basis on other atoms.", "energies": "Single points on those structures, each with a search for lower electronic states, in x2c-TZVPPall (quadruple zeta from K on) with added diffuse functions, and with no counterpoise correction. Open shells are unrestricted, and so is a singlet where that lowers it. Each species has the spin that is lowest in ωB97M-V, which is the main method. ωB97M(2) is a double hybrid. Its second-order term can fail badly for a partly filled d shell, above all in the first row.", "CCSD(T)": "On restricted Hartree–Fock orbitals, in x2c-TZVPPall, plus MP2's change on going to x2c-QZVPPall with added diffuse functions. Hf to Hg instead have cc-pwCVTZ-PP and cc-pwCVQZ-PP, with core potentials. The valence is correlated, with any shells just under it, and the rest is frozen. It isn't extrapolated to a complete basis.", "thermal_terms": "An ideal gas at 1 bar, of rigid rotors with PBE0-D3(BJ)'s unscaled harmonic vibrations. The entropy of modes under about 100 cm⁻¹ is damped by Grimme's formula. Only one conformer counts, so entropies and free energies of floppy molecules are rough. All the methods share these terms, and the spin–orbit shift.", "charges_and_bond_orders": "Intrinsic charges and spin populations come from the DFT code's own form of intrinsic atomic orbitals, and bond orders are Wiberg–Mayer indices in similar orbitals.", "spin_orbit_coupling": "Its shift is that of self-consistent two-component PBE0, in a triple-zeta basis with spin–orbit core potentials on heavy atoms. A light degenerate radical has its first-order lowering instead, and a free F, Cl or Br atom has its hydride's shift plus that lowering (an atom's from the DFT code's built-in PBE atom)."}, "check_against_measurements": "This reaction counts as unchecked, as the check had too few cases like it. On 30 measured transition metals' bond enthalpies (nearly all to F, Cl or methyl, and none of them to Zr or Hf), ωB97M-V is off by a mean of 18 kJ/mol (4.8%), and passes the marks that were set beforehand.", "check_of_the_search": "Of 139 random reactions that were searched again, with 2.5 times the effort and other random starts, 0 of 263 species and 2 of 32 saddles came out over 4 kJ/mol lower. The largest fall in a barrier was 41 kJ/mol (13%). The reaction enthalpies moved by a mean of 0.1 kJ/mol (0.04%). That leaves out 1 whose repeat hadn't ended.", "products_less_reactants": {"enthalpy_at_298_K_kJ_per_mol": {"ωB97M-V": 467.3, "PBE0-D3(BJ)": 449.9, "r²SCAN-D4": 444.4, "ωB97M(2)": 470.6, "CCSD(T)": 477.2}, "agreement": "The 5 values agree on its sign. They span 33 kJ/mol, or 7% of ωB97M-V's.", "its_parts_kJ_per_mol": {"ωB97M-V electronic energy": 481.2, "spin–orbit shift": -0.1, "PBE0-D3(BJ) zero-point energy": -14.9, "heating to 298 K": 1.0}, "PBE0-D3(BJ)_entropy_at_298_K_J_per_mol_K": 215, "ωB97M-V_Gibbs_energy_at_1_bar_kJ_per_mol": {"298 K": 403, "500 K": 356, "700 K": 309}, "D3(BJ)_dispersion's_part_of_PBE0's_value_kJ_per_mol": 13.2}, "the_broken_bond_in_PBE0-D3(BJ)": {"ligand": "OEt", "distances_Å": {"Zr–O": 1.927}, "bond_order": 0.95, "relaxed_force_constant_N_per_m": 367, "ligand's_intrinsic_charge_e": -0.4, "ligand's_Bader_charge_e": -0.66, "electronic_energy_to_part_the_unrelaxed_fragments_kJ_per_mol": 497, "their_relaxation_afterwards_kJ_per_mol": {"the rest": -29, "the ligand": -5}}, "ceilings_on_the_rate": {"method": "A rough ceiling, as no path was searched: the equilibrium constant, times the rate at which the two products would rejoin if every collision of hard spheres 5 Å across did so, and at most kT/h. A barrier to rejoining, a change of spin or the need to line up makes the real rate lower, perhaps by powers of ten. It's the forward rate alone, in the high-pressure limit, so a small molecule at a reactor's pressure can be far slower, and a surface far faster. The rates aren't checked against measurements, and an error of 10 kJ/mol changes one 8-fold at 300 °C. The methods share their entropies, whose error can be tenfold too, and isn't in the spread.", "200 °C": {"log10_of_the_rate_per_s": {"ωB97M-V": -30.2, "PBE0-D3(BJ)": -28.3, "r²SCAN-D4": -27.7, "ωB97M(2)": -30.6, "CCSD(T)": -31.3}, "spread_across_methods_in_powers_of_ten": 3.6, "in_ωB97M-V": {"set_by": "the products' parting", "ΔH_kJ_per_mol": 466, "log10_of_the_prefactor_of_exp(−ΔH/RT)_per_s": 21.2}}, "300 °C": {"log10_of_the_rate_per_s": {"ωB97M-V": -21.1, "PBE0-D3(BJ)": -19.5, "r²SCAN-D4": -19.0, "ωB97M(2)": -21.4, "CCSD(T)": -22.0}, "spread_across_methods_in_powers_of_ten": 3.0, "in_ωB97M-V": {"set_by": "the products' parting", "ΔH_kJ_per_mol": 465, "log10_of_the_prefactor_of_exp(−ΔH/RT)_per_s": 21.3}}, "400 °C": {"log10_of_the_rate_per_s": {"ωB97M-V": -14.7, "PBE0-D3(BJ)": -13.4, "r²SCAN-D4": -13.0, "ωB97M(2)": -15.0, "CCSD(T)": -15.5}, "spread_across_methods_in_powers_of_ten": 2.5, "in_ωB97M-V": {"set_by": "the products' parting", "ΔH_kJ_per_mol": 464, "log10_of_the_prefactor_of_exp(−ΔH/RT)_per_s": 21.3}}}, "species": [{"species": "Zr(OEt)4", "name": "tetraethoxozirconium", "formula": "C8H20O4Zr", "spin": "singlet", "starts_relaxed": {"by the learned potential": 48, "by DFT, until clearly higher": 2}, "in_PBE0-D3(BJ)": {"bonds_to_the_centre": [{"ligand": "OEt", "count": 4, "distances_Å": {"Zr–O": 1.926}, "bond_order": 0.95, "relaxed_force_constant_N_per_m": 368, "ligand's_intrinsic_charge_e": -0.4}], "angles_degrees": {"O–Zr–O": [109, 110]}, "centre's_charge_e": {"intrinsic": 1.6, "Bader": 2.65}, "dipole_moment_D": 0.06, "highest_filled_level_eV": -7.4, "orbital_gap_eV": 7.14, "zero_point_energy_kJ_per_mol": 734.0, "entropy_at_298_K_J_per_mol_K": 624, "strongest_harmonic_infrared_bands_[cm⁻¹,km/mol]": [[536, 164], [546, 189], [1201, 2198], [3003, 368], [3126, 266]], "atoms_Å": "Zr 0.000 0.000 0.000; C -3.234 1.405 -1.991; C -1.770 1.724 -2.206; O -0.959 1.030 -1.315; H -3.857 1.956 -2.699; H -3.418 0.337 -2.128; H -3.540 1.676 -0.979; H -1.480 1.468 -3.233; H -1.602 2.801 -2.085; C 3.617 -1.655 -0.753; C 2.294 -1.900 -1.446; O 1.275 -1.139 -0.887; H 3.550 -1.917 0.305; H 3.899 -0.603 -0.826; H 4.408 -2.257 -1.207; H 2.030 -2.963 -1.380; H 2.382 -1.659 -2.513; C 3.195 1.831 1.665; C 1.727 2.000 1.995; O 0.928 1.191 1.197; H 3.505 0.795 1.814; H 3.387 2.098 0.624; H 3.809 2.470 2.304; H 1.432 3.048 1.857; H 1.551 1.754 3.050; C -3.525 -1.793 0.758; C -2.260 -1.822 1.590; O -1.243 -1.082 0.999; H -3.879 -0.768 0.635; H -3.340 -2.212 -0.233; H -4.314 -2.377 1.237; H -2.463 -1.422 2.592; H -1.923 -2.858 1.722"}}, {"species": "Zr(OEt)3", "name": "triethoxozirconium", "formula": "C6H15O3Zr", "spin": "doublet", "⟨S²⟩_in_ωB97M-V": 0.751, "starts_relaxed": {"by the learned potential": 48, "by DFT, until clearly higher": 3}, "in_PBE0-D3(BJ)": {"bonds_to_the_centre": [{"ligand": "OEt", "count": 3, "distances_Å": {"Zr–O": 1.922}, "bond_order": 0.99, "relaxed_force_constant_N_per_m": 373, "ligand's_intrinsic_charge_e": -0.39}], "angles_degrees": {"O–Zr–O": [120]}, "centre's_charge_e": {"intrinsic": 1.16, "Bader": 2.04}, "centre's_intrinsic_spin_population": 1.05, "dipole_moment_D": 0.26, "highest_filled_level_eV": -4.33, "orbital_gap_eV": 3.19, "zero_point_energy_kJ_per_mol": 550.0, "entropy_at_298_K_J_per_mol_K": 560, "strongest_harmonic_infrared_bands_[cm⁻¹,km/mol]": [[547, 203], [1194, 1522], [3011, 246], [3044, 124], [3127, 180]], "atoms_Å": "Zr 0.000 0.000 0.000; C 2.275 -0.768 -3.315; C 1.483 -1.702 -2.426; O 0.864 -1.017 -1.384; H 1.623 -0.008 -3.750; H 2.748 -1.322 -4.129; H 3.055 -0.263 -2.743; H 0.717 -2.222 -3.014; H 2.142 -2.471 -2.007; C -1.975 -0.514 3.539; C -1.699 -1.495 2.421; O -0.965 -0.910 1.392; H -2.539 0.343 3.167; H -1.041 -0.149 3.969; H -2.556 -0.991 4.332; H -1.147 -2.360 2.807; H -2.643 -1.874 2.012; C 0.739 3.734 -1.467; C 0.010 3.306 -0.212; O 0.000 1.921 -0.069; H 0.261 3.310 -2.352; H 0.735 4.822 -1.561; H 1.776 3.394 -1.442; H 0.485 3.751 0.669; H -1.024 3.670 -0.237"}}, {"species": "OEt", "name": "ethoxyl radical", "formula": "C2H5O", "smiles": "CC[O]", "spin": "doublet", "⟨S²⟩_in_ωB97M-V": 0.754}], "run_times": ["search over shapes, conformers and spins, with the learned potential OrbMol-v2, 3 runs (8 to 33 atoms): 22 to 376 s each on 4 vCPUs (AMD EPYC).", "PBE0-D3(BJ) relaxations and vibrations, in the DFT code, 2 runs (25 to 33 atoms): 525 to 596 s each on 16 vCPUs (AMD EPYC).", "single points in four functionals, with PBE0's charges and bond orders, in the DFT code, 2 runs (25 to 33 atoms): 228 to 252 s each on 16 vCPUs (AMD EPYC).", "PBE0-D3(BJ) relaxations and vibrations, in the DFT code (8 atoms): 45 s on 4 vCPUs (AMD EPYC).", "single points in four functionals, with PBE0's charges and bond orders, in the DFT code (8 atoms): 31 s on 4 vCPUs (AMD EPYC).", "PBE0 single points without and with spin–orbit coupling, in the DFT code (33 atoms): 30 s on 16 vCPUs (AMD EPYC).", "CCSD(T) in a triple-zeta basis, and MP2 in a quadruple-zeta one, in the DFT code, 2 runs (25 to 33 atoms): 59 to 74 s each on one H200.", "PBE0 single points without and with spin–orbit coupling, in the DFT code (25 atoms): 264 s on 8 vCPUs (Intel Xeon).", "PBE0 single points without and with spin–orbit coupling, in the DFT code (8 atoms): 19 s on 4 vCPUs (AMD EPYC).", "CCSD(T) in a triple-zeta basis, and MP2 in a quadruple-zeta one, in the DFT code (8 atoms): 27 s on 8 vCPUs (AMD EPYC).", "PBE0-D3(BJ) single points of the two unrelaxed fragments, in the DFT code (25 atoms): 37 s on 8 vCPUs (AMD EPYC)."]}